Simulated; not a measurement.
{"formula": "FeHP2O7", "space_group": "P2_1/c", "property": "surface energy and band edges", "of": {"face": "(0 1 0)", "termination": "O (out of 3 O), with half a plane of P2O2 at 1.38 Å, O at 1.98 Å, HO at 2.31 Å, 2 O (out of 3 O) at 2.55 Å and Fe at 2.96 Å beneath it as cut"}, "method": {"name": "r²SCAN+U (U = 2.5 eV on Fe) on a slab", "program": "dft"}, "notes": ["The cut isn't flat, but goes round some atoms.", "The cut breaks 6.7 Fe–O (1.94 to 2.17 Å) bonds per nm², for the two new faces together.", "With a U, the d or f electrons at a face may have several states, and no other was sought.", "The slab is bare and stoichiometric. A learned potential (PET-OMat) chose its cut and starting positions, from which r²SCAN+U relaxed it, with its middle held.", "The remaining notes are on the crystal's structure and ground state.", "In our tests on oxides, the gap in r²SCAN with a U missed measured ones by 0.5 eV on average, and was about as often too wide as too narrow.", "r²SCAN+U can choose the wrong magnetic order, or give one to a crystal that really has none."], "caution": "Some of these results are doubtful; see the notes after them.", "structure": {"cell": {"a": 7.409, "b": 8.307, "c": 9.828, "beta": 124.71}, "sites": [["Fe", "4e", 0.0457, 0.1977, 0.0225], ["H", "4e", 0.3839, 0.1173, 0.4943], ["P", "4e", 0.061, 0.5096, 0.2388], ["P", "4e", 0.4247, 0.7175, 0.3054], ["O", "4e", 0.0032, 0.5036, 0.3664], ["O", "4e", 0.0718, 0.1592, 0.6887], ["O", "4e", 0.0896, 0.1208, 0.4057], ["O", "4e", 0.2699, 0.7303, 0.6285], ["O", "4e", 0.3053, 0.5794, 0.3389], ["O", "4e", 0.36, 0.1511, 0.1503], ["O", "4e", 0.4607, 0.6449, 0.9262]], "relaxed_in": "r²SCAN+U (U = 2.5 eV on Fe)", "starting_structure": "a calculated one from the Materials Project", "slab": {"atoms": 264, "thickness_A": 24.9, "surface_cell": {"a": 9.83, "b": 12.26, "gamma": 96.5}}}, "values": {"surface_energy_J_per_m2": null, "ionisation_energy_eV": null, "electron_affinity_eV": null}, "ground_state": {"method": "r²SCAN+U", "program": "dft", "energy_above_hull_meV_per_atom": 6, "magnetic_order": "antiferromagnetic"}, "notes_on_the_results": {"notes": ["More than 3.5 Å below the face, neighbouring atoms move 0.5 Å against each other as the slab relaxes, so it may no longer be a piece of this crystal. So its figures are unreliable, and none is given as a value.", "The remaining notes are on the crystal's structure and ground state.", "The crystal lies 6 meV per atom above another structure of this formula, one from the Materials Project in space group P2_1/c too but with its atoms arranged differently."], "on_the_method": {"known_error": "None applies, since it gives no value."}}, "run_times": {"this_property": ["The learned potential PET-OMat, first guess at the structure, which DFT may not use (88 atoms): 14 s on 4 vCPUs (Intel Xeon).", "The learned potential PET-OMat, screening and relaxations of candidate slabs, 7 runs: from 16 s (at most 96 atoms) to 25 min (at most 200 atoms, 7 faces) on 16 vCPUs, summing to 56 min.", "r²SCAN+U relaxation in a fixed cell, 5 runs (4 k-points, spin-polarised, cell with vacuum): from 67 s (88 atoms, 9 steps) to 6.8 min (264 atoms, 9 steps) on 16 vCPUs (AMD EPYC), summing to 20 min.", "r²SCAN+U single point, 9 runs (spin-polarised): from 19 s (88 atoms, 18 k-points) to 8.0 min (264 atoms, 6 k-points, cell with vacuum) on 16 vCPUs, summing to 21 min.", "r²SCAN+U single point with band energies, 3 runs (spin-polarised): from 14 s (88 atoms, 8 k-points, bands at 1 k-point) to 26 min (264 atoms, 6 k-points, bands at 14 k-points, cell with vacuum) on 16 vCPUs, summing to 43 min.", "HSE06 single point with band energies (88 atoms, 6 k-points, bands at 3 k-points, spin-polarised): 72 s on 32 vCPUs (AMD EPYC).", "HSE06 single point (176 atoms, 2 k-points, spin-polarised, cell with vacuum): 7.8 min on 16 vCPUs (Intel Xeon).", "Together these used 40 vCPU-hours.", "These runs were for 3 cuts of its faces together."]}}